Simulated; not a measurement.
{"formula": "La2MnAuC", "space_group": "P4/mmm", "property": "Bader charges", "method": {"name": "r²SCAN, with Bader's analysis of the density", "program": "our DFT code", "known_error": "In our tests on over 100 crystals, our DFT code's and VASP's mean charges of an element differed by 0.01 e in the median, and by about 0.3 e at most, in perchlorates, where our DFT code's match a calculation with all the electrons."}, "notes": ["A Bader charge is not an oxidation state: in a salt it's usually smaller, and in an alloy it also counts how the atoms share the space.", "Our own script averages the atoms' charges, and gives any maximum of the density on a bond between two like atoms of a non-metal or metalloid to those atoms.", "Electrons between the atoms, as in an electride, count as an atom's unless the density has a maximum there.", "The values leave out spin–orbit coupling.", "The remaining notes are on the crystal's structure and ground state.", "r²SCAN can give a metal moments that are too large, or that the real one lacks, and can choose the wrong order."], "values": {"mean_charges_e": {"La": 1.52, "Mn": 0.39, "Au": -1.57, "C": -1.87}, "mean_basin_volumes_Å3": {"La": 22.4, "Mn": 17.7, "Au": 33.8, "C": 15.5}}, "structure": {"cell": {"a": 5.321, "c": 3.949}, "sites": [["La", "2e", 0, 0.5, 0.5], ["Mn", "1a", 0, 0, 0], ["Au", "1c", 0.5, 0.5, 0], ["C", "1b", 0, 0, 0.5]], "relaxed_in": "r²SCAN", "starting_structure": "a calculated one from the Alexandria database"}, "ground_state": {"method": "r²SCAN", "program": "our DFT code", "energy_above_hull_meV_per_atom": 38, "magnetic_order": "antiferromagnetic"}, "run_times": {"this_property": ["Our DFT code, r²SCAN single point with Bader charges (10 atoms, 392 k-points, spin-polarised): 17 s on 16 vCPUs (Intel Xeon)."]}}